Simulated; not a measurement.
{"formula": "BaZn2(BO3)2", "space_group": "P2_12_12_1", "property": "thermal expansion", "method": {"name": "the quasi-harmonic approximation to first order (Grüneisen's relation), by finite displacements in r²SCAN", "program": "The DFT code for the forces and stresses, with our own scripts for the phonons and their sums", "known_error": "In our test of r²SCAN on 31 insulators without moments, mostly simple and all bonded in three dimensions, the mean coefficient near 300 K was typically 9% from the measured one, and nine in ten were within 20%, while the seven whose axes were compared, all uniaxial, were typically 1 × 10⁻⁶/K off along an axis and 4 at worst, which a crystal that expands more may exceed."}, "notes": ["The phonons are frozen waves at 6 special wavevectors, in supercells of up to 176 atoms, with the crystal pulled and pushed by up to 0.8%.", "The modes and the stiffness are kept as at 0 K, so above 300 K a real crystal's coefficient usually rises further than these do.", "The full quasi-harmonic approximation, which lets the crystal soften as it swells and here, as a simplification, takes each frequency as a straight line in the strain, tends to overshoot in insulators.", "The listed modes are at the volume of 0 K, and their Grüneisen parameters are for pressure from all sides. A single mode's is less sure than a group's, above all at a low frequency.", "Left out are defects, melting and other changes of phase, and any anharmonicity beyond the modes' shift with strain.", "A mean coefficient is over the directions, and at one temperature unless a range is named. The bulk moduli are Reuss's bound. Those at 0 and 300 K are the static lattice's at those temperatures' volumes, so they have only the softening that comes from swelling. The modes are grouped by frequency, and their Grüneisen parameters are weighted by heat capacity. Those, the thermal pressures and any compliances are at the volume of 0 K with zero-point motion, and the mean coefficient is the thermal pressure over three times the modulus there.", "Wavevectors q are in the reciprocal axes of the conventional cell.", "The remaining notes are on the crystal's structure and ground state.", "The gap in r²SCAN is typically 20 to 30% too narrow, by our tests."], "caution": "Some of these results are doubtful; see the notes after them.", "values": {"mean_linear_expansion_at_300_K_1e-6_per_K": 7.6, "expansion_by_axis_at_300_K_1e-6_per_K": {"a": 7.0, "b": 8.4, "c": 7.6}, "thermal_pressure_by_axis_at_300_K_MPa_per_K": {"a": 1.9, "b": 1.5, "c": 1.9}, "compliances_at_0_K_per_TPa": {"S11": 8.24, "S22": 34.3, "S33": 21.1, "S12": -4.3, "S13": -1.25, "S23": -19.2}, "mean_linear_expansion_by_temperature_1e-6_per_K": {"100 K": 3.9, "200 K": 6.5, "300 K": 7.6, "400 K": 8.3, "500 K": 8.7, "700 K": 9.2, "1000 K": 9.5, "1300 K": 9.6}, "mean_linear_expansion_from_300_to_1000_K_1e-6_per_K": 8.9, "fully_quasi_harmonic_expansion_at_300_K_1e-6_per_K": 7.9, "mean_gruneisen_parameter_at_300_K": 0.74, "mean_frequency_by_third_of_the_modes_cm-1": {"lowest": 110, "middle": 352, "highest": 939}, "gruneisen_parameter_by_third_of_the_modes": {"lowest": 0.6, "middle": 1.1, "highest": 0.2}, "part_of_mean_expansion_by_third_of_the_modes_1e-6_per_K": {"lowest": 3.1, "middle": 4.2, "highest": 0.3}, "thermal_pressure_at_300_K_MPa_per_K": 1.6, "zero_point_swelling_percent_of_volume": 0.74, "volume_at_300_K_Å3_per_atom": 12.78, "density_at_300_K_g_per_cm3": 4.56, "static_bulk_modulus_GPa": 74, "bulk_modulus_at_0_K_GPa": 71, "bulk_modulus_at_300_K_GPa": 69, "heat_capacity_at_constant_pressure_at_300_K_J_per_K_mol_atoms": 17.0, "specific_heat_at_300_K_J_per_g_K": 0.485, "calculated_wavevectors": [{"at": "q = (0, 0, 1/2)", "percent_of_zone": 12.5, "modes_as_cm-1_and_gruneisen_parameter": [[32, 1.3], [32, 1.3], [35, 0.8], [35, 0.8], [47, 0.7], [47, 0.7], [64, 1.9], [64, 1.9], [66, 1.4], [66, 1.4], [72, 1.3], [72, 1.3], [75, 0.7], [75, 0.7], [77, 2.4], [77, 2.4], [85, 0.9], [85, 0.9], [94, 1.1], [94, 1.1], [104, 0.4], [104, 0.4], [111, 0.3], [111, 0.3], [111, 0.4], [111, 0.4], [116, 0.1], [116, 0.1], [127, 0.1], [127, 0.1], [134, 0.4], [134, 0.4], [143, 0.9], [143, 0.9], [146, 0.3], [146, 0.3], [159, 0.4], [159, 0.4], [165, 0.4], [165, 0.4], [170, 0.62], [170, 0.62], [179, 0.77], [179, 0.77], [195, 1.38], [195, 1.38], [200, 1.86], [200, 1.86], [206, 0.79], [206, 0.79], [225, 1.31], [225, 1.31], [259, 1.07], [259, 1.07], [263, 1.35], [263, 1.35], [275, 1.35], [275, 1.35], [293, 0.96], [293, 0.96], [319, 1.05], [319, 1.05], [323, 0.95], [323, 0.95], [333, 0.94], [333, 0.94], [340, 0.9], [340, 0.9], [354, 0.98], [354, 0.98], [373, 0.95], [373, 0.95], [394, 0.8], [394, 0.8], [405, 0.78], [405, 0.78], [443, 1.09], [443, 1.09], [455, 1.03], [455, 1.03], [472, 0.99], [472, 0.99], [482, 1.17], [482, 1.17], [579, 0.42], [579, 0.42], [584, 0.46], [584, 0.46], [604, 0.26], [604, 0.26], [616, 0.24], [616, 0.24], [625, 0.24], [625, 0.24], [631, 0.29], [631, 0.29], [665, 0.47], [665, 0.47], [667, 0.42], [667, 0.42], [730, -0.11], [730, -0.11], [738, -0.05], [738, -0.05], [761, 0.0], [761, 0.0], [764, 0.0], [764, 0.0], [923, 0.37], [923, 0.37], [923, 0.37], [923, 0.37], [941, 0.35], [941, 0.35], [942, 0.35], [942, 0.35], [1160, 0.37], [1160, 0.37], [1169, 0.38], [1169, 0.38], [1209, 0.39], [1209, 0.39], [1221, 0.37], [1221, 0.37], [1299, 0.3], [1299, 0.3], [1312, 0.44], [1312, 0.44], [1352, 0.38], [1352, 0.38], [1388, 0.33], [1388, 0.33]]}, {"at": "q = (0, 1/2, 1/2)", "percent_of_zone": 12.5, "modes_as_cm-1_and_gruneisen_parameter": [[32, -0.7], [32, -0.7], [40, -0.5], [40, -0.5], [49, 2.2], [49, 2.2], [51, 2.1], [51, 2.1], [64, 2.4], [64, 2.4], [71, 0.3], [71, 0.3], [77, 1.1], [77, 1.1], [83, 0.7], [83, 0.7], [98, 1.5], [98, 1.5], [99, 1.0], [99, 1.0], [107, 0.1], [107, 0.1], [110, 1.1], [110, 1.1], [112, 0.8], [112, 0.8], [115, 0.7], [115, 0.7], [123, 0.5], [123, 0.5], [125, -0.2], [125, -0.2], [139, 0.2], [139, 0.2], [142, 0.7], [142, 0.7], [163, 0.5], [163, 0.5], [169, 0.5], [169, 0.5], [172, 0.69], [172, 0.69], [182, 0.34], [182, 0.34], [193, 1.19], [193, 1.19], [196, 1.06], [196, 1.06], [209, 1.73], [209, 1.73], [226, 1.32], [226, 1.32], [254, 1.37], [254, 1.37], [268, 1.2], [268, 1.2], [286, 1.11], [286, 1.11], [286, 1.21], [286, 1.21], [317, 1.01], [317, 1.01], [324, 0.81], [324, 0.81], [334, 1.01], [334, 1.01], [339, 0.9], [339, 0.9], [353, 0.97], [353, 0.97], [366, 0.91], [366, 0.91], [396, 0.91], [396, 0.91], [407, 0.79], [407, 0.79], [445, 1.07], [445, 1.07], [449, 0.97], [449, 0.97], [472, 0.98], [472, 0.98], [483, 1.18], [483, 1.18], [579, 0.42], [579, 0.42], [583, 0.45], [583, 0.45], [605, 0.26], [605, 0.26], [617, 0.24], [617, 0.24], [624, 0.24], [624, 0.24], [632, 0.29], [632, 0.29], [665, 0.47], [665, 0.47], [667, 0.41], [667, 0.41], [730, -0.09], [730, -0.09], [743, -0.03], [743, -0.03], [761, -0.01], [761, -0.01], [765, 0.0], [765, 0.0], [923, 0.37], [923, 0.37], [924, 0.38], [924, 0.38], [941, 0.35], [941, 0.35], [943, 0.35], [943, 0.35], [1160, 0.37], [1160, 0.37], [1170, 0.37], [1170, 0.37], [1210, 0.4], [1210, 0.4], [1220, 0.36], [1220, 0.36], [1302, 0.32], [1302, 0.32], [1315, 0.39], [1315, 0.39], [1326, 0.4], [1326, 0.4], [1385, 0.3], [1385, 0.3]]}, {"at": "q = (1/4, 0, 1/2)", "percent_of_zone": 25.0, "modes_as_cm-1_and_gruneisen_parameter": [[42, 0.2], [42, 0.2], [52, 1.5], [52, 1.5], [59, 0.0], [59, 0.0], [64, 1.2], [64, 1.2], [72, 1.1], [72, 1.1], [77, 1.5], [77, 1.5], [86, 1.8], [86, 1.8], [89, 0.1], [89, 0.1], [97, -0.1], [97, -0.1], [102, 0.3], [102, 0.3], [107, 0.3], [107, 0.3], [111, 0.6], [111, 0.6], [118, 0.4], [118, 0.4], [122, 0.7], [122, 0.7], [132, 0.2], [132, 0.2], [134, 0.6], [134, 0.6], [145, 0.7], [145, 0.7], [147, 0.3], [147, 0.3], [158, 0.3], [158, 0.3], [167, 0.2], [167, 0.2], [175, 0.56], [175, 0.56], [182, 0.63], [182, 0.63], [187, 1.66], [187, 1.66], [194, 1.1], [194, 1.1], [205, 1.19], [205, 1.19], [224, 1.31], [224, 1.31], [255, 1.3], [255, 1.3], [261, 1.36], [261, 1.36], [273, 1.27], [273, 1.27], [284, 1.13], [284, 1.13], [325, 0.94], [325, 0.94], [334, 1.0], [334, 1.0], [336, 0.98], [336, 0.98], [342, 0.85], [342, 0.85], [355, 1.03], [355, 1.03], [366, 1.0], [366, 1.0], [396, 0.77], [396, 0.77], [403, 0.77], [403, 0.77], [440, 1.12], [440, 1.12], [446, 0.99], [446, 0.99], [470, 1.04], [470, 1.04], [476, 1.14], [476, 1.14], [580, 0.4], [580, 0.4], [584, 0.43], [584, 0.43], [610, 0.26], [610, 0.26], [618, 0.25], [618, 0.25], [625, 0.29], [625, 0.29], [630, 0.31], [630, 0.31], [658, 0.45], [658, 0.45], [659, 0.47], [659, 0.47], [729, -0.1], [729, -0.1], [734, -0.06], [734, -0.06], [760, -0.01], [760, -0.01], [762, -0.01], [762, -0.01], [925, 0.37], [925, 0.37], [926, 0.37], [926, 0.37], [940, 0.35], [940, 0.35], [942, 0.35], [942, 0.35], [1175, 0.38], [1175, 0.38], [1178, 0.38], [1178, 0.38], [1228, 0.36], [1228, 0.36], [1244, 0.37], [1244, 0.37], [1302, 0.33], [1302, 0.33], [1318, 0.39], [1318, 0.39], [1344, 0.36], [1344, 0.36], [1370, 0.39], [1370, 0.39]]}, {"at": "q = (1/4, 1/2, 1/2)", "percent_of_zone": 25.0, "modes_as_cm-1_and_gruneisen_parameter": [[45, 0.8], [45, 0.8], [48, -0.1], [48, -0.1], [58, 0.9], [58, 0.9], [60, 0.9], [60, 0.9], [75, 0.8], [75, 0.8], [78, 0.2], [78, 0.2], [86, 0.4], [86, 0.4], [87, 0.5], [87, 0.5], [98, 0.8], [98, 0.8], [98, 0.6], [98, 0.6], [109, 1.1], [109, 1.1], [111, 0.6], [111, 0.6], [121, 0.6], [121, 0.6], [122, 1.3], [122, 1.3], [133, 0.0], [133, 0.0], [134, 0.2], [134, 0.2], [142, 0.8], [142, 0.8], [145, 0.3], [145, 0.3], [163, 0.2], [163, 0.2], [167, 0.4], [167, 0.4], [177, 0.47], [177, 0.47], [180, 0.74], [180, 0.74], [190, 0.88], [190, 0.88], [194, 1.16], [194, 1.16], [213, 1.41], [213, 1.41], [215, 1.57], [215, 1.57], [257, 1.44], [257, 1.44], [261, 1.21], [261, 1.21], [278, 1.2], [278, 1.2], [279, 1.19], [279, 1.19], [324, 0.95], [324, 0.95], [334, 0.99], [334, 0.99], [335, 1.01], [335, 1.01], [343, 0.78], [343, 0.78], [356, 0.99], [356, 0.99], [364, 0.99], [364, 0.99], [395, 0.86], [395, 0.86], [404, 0.79], [404, 0.79], [442, 1.07], [442, 1.07], [445, 1.03], [445, 1.03], [469, 1.02], [469, 1.02], [478, 1.14], [478, 1.14], [580, 0.4], [580, 0.4], [584, 0.42], [584, 0.42], [610, 0.26], [610, 0.26], [617, 0.25], [617, 0.25], [625, 0.28], [625, 0.28], [630, 0.32], [630, 0.32], [658, 0.48], [658, 0.48], [659, 0.43], [659, 0.43], [730, -0.09], [730, -0.09], [736, -0.06], [736, -0.06], [761, -0.01], [761, -0.01], [761, -0.01], [761, -0.01], [925, 0.36], [925, 0.36], [926, 0.37], [926, 0.37], [941, 0.35], [941, 0.35], [941, 0.35], [941, 0.35], [1176, 0.37], [1176, 0.37], [1177, 0.38], [1177, 0.38], [1233, 0.36], [1233, 0.36], [1234, 0.36], [1234, 0.36], [1306, 0.31], [1306, 0.31], [1317, 0.39], [1317, 0.39], [1335, 0.42], [1335, 0.42], [1371, 0.33], [1371, 0.33]]}, {"at": "q = (1/2, 0, 1/2)", "percent_of_zone": 12.5, "modes_as_cm-1_and_gruneisen_parameter": [[48, 0.7], [48, 0.7], [52, -0.4], [52, -0.4], [63, 1.4], [63, 1.4], [66, 1.2], [66, 1.2], [79, 1.4], [79, 1.4], [79, 0.5], [79, 0.5], [90, 0.3], [90, 0.3], [91, 0.6], [91, 0.6], [100, 0.2], [100, 0.2], [104, 0.4], [104, 0.4], [113, 0.6], [113, 0.6], [118, 0.5], [118, 0.5], [123, 0.5], [123, 0.5], [133, 1.1], [133, 1.1], [135, 0.2], [135, 0.2], [144, 0.0], [144, 0.0], [148, 0.3], [148, 0.3], [149, 0.3], [149, 0.3], [162, 0.6], [162, 0.6], [163, 0.2], [163, 0.2], [175, 1.15], [175, 1.15], [182, 0.63], [182, 0.63], [189, 1.07], [189, 1.07], [192, 0.78], [192, 0.78], [208, 1.02], [208, 1.02], [217, 1.39], [217, 1.39], [257, 1.35], [257, 1.35], [260, 1.43], [260, 1.43], [275, 1.3], [275, 1.3], [281, 1.13], [281, 1.13], [329, 1.05], [329, 1.05], [329, 0.94], [329, 0.94], [337, 0.87], [337, 0.87], [339, 0.98], [339, 0.98], [359, 1.0], [359, 1.0], [362, 1.06], [362, 1.06], [398, 0.79], [398, 0.79], [400, 0.72], [400, 0.72], [439, 1.14], [439, 1.14], [442, 0.99], [442, 0.99], [470, 1.12], [470, 1.12], [472, 1.05], [472, 1.05], [582, 0.39], [582, 0.39], [583, 0.39], [583, 0.39], [616, 0.26], [616, 0.26], [617, 0.27], [617, 0.27], [627, 0.33], [627, 0.33], [627, 0.33], [627, 0.33], [651, 0.45], [651, 0.45], [652, 0.47], [652, 0.47], [729, -0.1], [729, -0.1], [732, -0.07], [732, -0.07], [759, -0.02], [759, -0.02], [760, -0.02], [760, -0.02], [926, 0.37], [926, 0.37], [927, 0.37], [927, 0.37], [940, 0.34], [940, 0.34], [941, 0.35], [941, 0.35], [1184, 0.38], [1184, 0.38], [1186, 0.38], [1186, 0.38], [1246, 0.35], [1246, 0.35], [1248, 0.36], [1248, 0.36], [1306, 0.37], [1306, 0.37], [1324, 0.27], [1324, 0.27], [1346, 0.34], [1346, 0.34], [1352, 0.49], [1352, 0.49]]}, {"at": "q = (1/2, 1/2, 1/2)", "percent_of_zone": 12.5, "modes_as_cm-1_and_gruneisen_parameter": [[51, -0.1], [51, -0.1], [51, -0.1], [51, -0.1], [63, 1.2], [63, 1.2], [63, 1.2], [63, 1.2], [77, 0.6], [77, 0.6], [77, 0.6], [77, 0.6], [91, 0.9], [91, 0.9], [91, 0.9], [91, 0.9], [101, 0.7], [101, 0.7], [101, 0.7], [101, 0.7], [115, 0.2], [115, 0.2], [115, 0.2], [115, 0.2], [127, 1.0], [127, 1.0], [127, 1.0], [127, 1.0], [138, 0.1], [138, 0.1], [138, 0.1], [138, 0.1], [153, 0.2], [153, 0.2], [153, 0.2], [153, 0.2], [165, 0.4], [165, 0.4], [165, 0.4], [165, 0.4], [176, 0.68], [176, 0.68], [176, 0.68], [176, 0.68], [191, 0.84], [191, 0.84], [191, 0.84], [191, 0.84], [213, 1.38], [213, 1.38], [213, 1.38], [213, 1.38], [258, 1.36], [258, 1.36], [258, 1.36], [258, 1.36], [277, 1.24], [277, 1.24], [277, 1.24], [277, 1.24], [329, 1.02], [329, 1.02], [329, 1.02], [329, 1.02], [338, 0.9], [338, 0.9], [338, 0.9], [338, 0.9], [361, 0.99], [361, 0.99], [361, 0.99], [361, 0.99], [398, 0.81], [398, 0.81], [398, 0.81], [398, 0.81], [441, 1.05], [441, 1.05], [441, 1.05], [441, 1.05], [471, 1.08], [471, 1.08], [471, 1.08], [471, 1.08], [583, 0.39], [583, 0.39], [583, 0.39], [583, 0.39], [616, 0.27], [616, 0.27], [616, 0.27], [616, 0.27], [627, 0.33], [627, 0.33], [627, 0.33], [627, 0.33], [651, 0.46], [651, 0.46], [651, 0.46], [651, 0.46], [731, -0.09], [731, -0.09], [731, -0.09], [731, -0.09], [760, -0.02], [760, -0.02], [760, -0.02], [760, -0.02], [927, 0.37], [927, 0.37], [927, 0.37], [927, 0.37], [940, 0.35], [940, 0.35], [940, 0.35], [940, 0.35], [1186, 0.38], [1186, 0.38], [1186, 0.38], [1186, 0.38], [1244, 0.35], [1244, 0.35], [1244, 0.35], [1244, 0.35], [1315, 0.34], [1315, 0.34], [1315, 0.34], [1315, 0.34], [1349, 0.39], [1349, 0.39], [1349, 0.39], [1349, 0.39]]}]}, "measured": ["Measured: volume 12.63 Å³/atom (diffraction)."], "structure": {"cell": {"a": 4.922, "b": 9.307, "c": 12.131}, "sites": [["Ba", "4a", 0.0306, 0.1047, 0.271], ["Zn", "4a", 0.0473, 0.1302, 0.6052], ["Zn", "4a", 0.0497, 0.3417, 0.0314], ["B", "4a", 0.0303, 0.166, 0.8337], ["B", "4a", 0.0598, 0.4105, 0.5067], ["O", "4a", 0.0372, 0.8342, 0.9054], ["O", "4a", 0.0867, 0.9386, 0.0861], ["O", "4a", 0.0997, 0.5932, 0.748], ["O", "4a", 0.1219, 0.7495, 0.5926], ["O", "4a", 0.1692, 0.5394, 0.0128], ["O", "4a", 0.1922, 0.8335, 0.3425]], "relaxed_in": "r²SCAN", "starting_structure": "a measured one from the Crystallography Open Database"}, "ground_state": {"method": "r²SCAN", "program": "dft", "energy_above_hull_meV_per_atom": 5, "magnetic_order": "none"}, "notes_on_the_results": {"notes": ["As a check, a set that samples the zone more coarsely (2 special wavevectors, in supercells of up to 88 atoms) gives a mean coefficient of 7.9 × 10⁻⁶/K and a mean Grüneisen parameter of 0.76, both at 300 K. Along an axis the two sets' coefficients differ by up to 1.3 × 10⁻⁶/K. Both sets were chosen from the lattice alone, since none of the learned potentials could guide the choice.", "In the coarser set of wavevectors, the Grüneisen parameters of the groups of modes differ by up to 0.06, and their mean frequencies by up to 1%.", "Modes with a negative Grüneisen parameter cancel 1% of what the rest adds to the mean coefficient. In the coarser set that share is 1%.", "In DFT the crystal has no imaginary mode at the wavevectors that were calculated for these numbers, at the volume that it has at rest. But in the learned potentials PET-OMAD, PET-MAD and PET-OMat, which relax the structure in place of DFT, the crystal has imaginary modes of 47i, 44i and 43i cm⁻¹ at rest or under a slight strain. None of the distortions that DFT tried, which a separate search in learned potentials chose and which were frozen in with nothing relaxed, lowers its energy by as much as 0.3 meV per atom. If it has a very soft mode after all, so few wavevectors miss what that adds.", "A separate calculation of its harmonic spectrum, by frozen waves, found no imaginary mode at its own wavevectors."]}, "run_times": {"this_property": ["The learned potential PET-OMAD, relaxation, and quasi-harmonic phonons in supercells (44-atom unit cell): 4.8 min on 16 vCPUs (Intel Xeon).", "The learned potential PET-MAD, relaxation, and quasi-harmonic phonons in supercells (44-atom unit cell): 11 min on 16 vCPUs (AMD EPYC).", "The learned potential PET-OMat, relaxation, and quasi-harmonic phonons in supercells (44-atom unit cell): 8.8 min on 16 vCPUs (AMD EPYC).", "The learned potential PET-MAD, search for soft phonons and shears in small supercells, with nothing relaxed (44-atom unit cell, 8 irreducible q-points): 3.3 min on 4 vCPUs (Intel Xeon).", "The learned potential PET-OMat, search for soft phonons and shears in small supercells, with nothing relaxed (44-atom unit cell, 8 irreducible q-points): 2.8 min on 4 vCPUs (Intel Xeon).", "r²SCAN single point, 1277 runs: from 11 s (44 atoms, 40 k-points) to 4.2 min (176 atoms, 8 k-points) on 16 vCPUs, summing to 22 h.", "Together these used 363 vCPU-hours."]}}